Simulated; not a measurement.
{"formula": "Hf2Au6Zn", "space_group": "C2/m", "property": "optical response and colour of a metal", "method": {"name": "r²SCAN", "program": "dft", "known_error": "In our tests on 21 metals, its reflectance near 633 nm missed the measured one by 4 percentage points in the median, but by 19 to 28 in copper, TiN and AuAl₂, and in an earlier test by 38 in VN."}, "notes": ["The spectrum is that of independent particles, without local fields or spin–orbit coupling. The free electrons' damping isn't calculated, but taken as 0.1 eV. The transitions between bands are smeared by 0.1 eV, and their lifetimes, which would smooth peaks and dips, are left out.", "A reflectance is a flat surface's at normal incidence, and the colour is that of its mirror reflection in daylight. They and ε are means over polarisations. The film is free-standing and has that mean ε, and the sunlight is AM1.5G. The sphere is far smaller than the wavelength, and a value for a range is a mean over photon energy.", "r²SCAN puts the filled d bands of Au too high, so any transitions from them begin too low, in a true metal by some tenths of an eV.", "The lowest plasmon is taken as the first energy at which ε₁ rises through zero with an ε₂ under 2, or under 5 if that zero is sharp. The strongest peak of energy loss can lie far higher. Over 8 eV ε₁ often grazes zero, so the plasmon can be many eV wide, and another zero could have counted. Its energy hasn't been tested against measurement."], "values": {"unscreened_plasma_energy_of_free_electrons_eV": 3.99, "least_unscreened_plasma_energy_over_polarisations_eV": 3.25, "polarisation_of_plasmon_and_onset": "in the direction in which the crystal conducts best", "lowest_plasmon_eV": 11.88, "interband_onset_eV": null, "reflectance_percent": {"450 nm": 49, "550 nm": 48, "633 nm": 49, "650 nm": 50}, "permittivity_at_633_nm": {"ε1": 2.8, "ε2": 18}, "interband_ε2": {"0.5 eV": 49, "0.75 eV": 36, "1 eV": 28, "1.25 eV": 24, "1.5 eV": 22, "2 eV": 17, "3 eV": 15, "5 eV": 9.4}, "colour_CIELAB": {"L*": 75, "a*": 0, "b*": -1, "C*": 1}, "sunlight_absorbed_by_an_opaque_piece_percent": 46, "daylight_through_a_10_nm_film_percent": 26, "width_of_hyperbolic_range_eV": 0.0, "absorption_of_a_small_sphere_in_water_um2_per_um3": {"400 to 700 nm": 14, "700 to 1350 nm": 5.9}, "mean_interband_ε2_from_800_to_2500_nm": 30}, "structure": {"cell": {"a": 4.945, "b": 15.085, "c": 4.949, "beta": 119.25}, "sites": [["Hf", "4g", 0, 0.1626, 0], ["Au", "4i", 0.3294, 0, 0.1725], ["Au", "8j", 0.1675, 0.3337, 0.3311], ["Zn", "2c", 0, 0, 0.5]], "relaxed_in": "r²SCAN", "starting_structure": "a calculated one from the Alexandria database"}, "ground_state": {"method": "r²SCAN", "program": "dft", "energy_above_hull_meV_per_atom": 19, "magnetic_order": "none"}, "notes_on_the_results": {"notes": ["The free electrons' plasma energy is 3.99 eV (4.6 at 9° from a, 3.9 along b and 3.3 nearly perpendicular to the ab plane). The plasmon is given for light polarised in the direction in which the crystal conducts best. That polarisation's ε₁ first rises through zero at 1.54 eV, but with an ε₂ of 17 that is too damped to count as a plasmon. The lowest zero that is sharp, or has little loss, is the plasmon at 11.88 eV.", "For light polarised in the direction in which the crystal conducts best, the ε₂ of the transitions between bands is already over 1 at 0.3 eV, the lowest energy that is looked at, so no onset is given. A clear window, in which it stays under 1 just above the plasmon, is looked for only where the plasmon lies under 5 eV.", "At 633 nm, by axis, ε is 0.91 + 20i along b, 2.6 + 19i at 43° from c and 4.8 + 14i at 14° from a. Depending on the polarisation, the reflectance runs from 43 to 53%, a contrast of 10 points.", "The absorption of a small sphere of it in water has no strong, clear peak between 0.5 and 5 eV, but rises to 45 μm² per μm³ by 5 eV. The sphere's plasmon needs ε₁ near −3.5 and a small ε₂.", "From 2.75 eV to 4.70 eV, ε₁ is negative for one polarisation and positive for another, and that is the widest of several such stretches. But to count as hyperbolic it has to be larger in size than ε₂ in both, and no such range is 0.05 eV wide. Within that stretch it comes nearest at 4.39 eV, where ε is −1.2 + 8.5i along b and 1.3 + 9.6i at 9° from a."]}, "run_times": {"this_property": ["r²SCAN single point with independent-particle optics (9 atoms, 375 k-points, 149 bands, k·p interpolation between the k-points): 3.4 min on 4 vCPUs (AMD EPYC)."]}}